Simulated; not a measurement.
{"formula": "Bi3TaO7", "space_group": "C222_1", "property": "phonon spectrum", "method": {"name": "harmonic phonons by finite displacements in r²SCAN", "program": "Our DFT code for the forces and phonopy 4.13 for the dynamical matrices, with our own scripts for the force constants, their interpolation and the sums", "known_error": "In our tests of r²SCAN, 11 of 136 crystals with a measured structure had an imaginary mode, and in 7 crystals whose lowest mode was at 20i to 73i cm⁻¹, VASP's lay within 9 cm⁻¹ of it. Those tests had phonopy's usual interpolation, and not this one, which hasn't been tested against measurement. It's least sure for the softest sound waves, which it can make too stiff or too soft, above all in layers, chains or molecules."}, "notes": ["The force constants are from frozen waves at 6 distinct wavevectors, on a superlattice that is at least 13 Å across.", "The LO–TO splitting is from Born charges and ε∞ found by perturbation theory in our DFT code with r²SCAN.", "The optical frequencies at Γ are without the shift of the longitudinal modes.", "The zone's boundary is listed only where a wave doubles the cell.", "A negative frequency is an imaginary one.", "Wavevectors q are in the reciprocal axes of the conventional cell. After ≡ comes the shortest equivalent one.", "The vibrations are calculated without spin–orbit coupling, which can shift them with such heavy atoms.", "The remaining notes are on the crystal's structure and ground state.", "With spin–orbit coupling a gap in r²SCAN is usually too narrow, so it needn't be nearer the real one than the gap without."], "caution": "Some of these results are doubtful; see the notes after them.", "values": {"has_imaginary_modes": true, "most_imaginary_frequency_cm-1": -157, "most_imaginary_at": "q = (1, 0, 0) ≡ (0, 1, 0)", "highest_frequency_cm-1": 861, "optical_frequencies_at_gamma_cm-1": [-150, -82, -56, 55, 56, 58, 66, 66, 72, 74, 80, 95, 96, 100, 117, 117, 122, 129, 135, 142, 146, 149, 153, 164, 181, 184, 185, 186, 199, 207, 214, 217, 236, 237, 258, 270, 272, 276, 302, 308, 320, 331, 331, 336, 340, 362, 380, 392, 393, 418, 419, 460, 465, 472, 509, 527, 541, 559, 596, 596, 659, 750, 858], "highest_longitudinal_frequency_at_gamma_cm-1": 861, "frequencies_at_zone_boundary_cm-1": {"q = (1, 0, 0) ≡ (0, 1, 0)": [-157, -82, -67, 38, 48, 61, 62, 63, 70, 71, 73, 75, 81, 86, 90, 92, 103, 107, 127, 132, 133, 138, 139, 142, 142, 162, 165, 172, 186, 202, 211, 220, 229, 235, 239, 247, 254, 258, 274, 281, 289, 297, 304, 305, 312, 317, 323, 343, 352, 396, 410, 417, 422, 451, 469, 472, 484, 506, 528, 545, 573, 603, 649, 676, 770, 855], "q = (1/2, 1/2, 0)": [-145, -64, -56, 23, 47, 49, 50, 57, 63, 69, 73, 80, 84, 87, 88, 98, 105, 112, 114, 125, 126, 128, 144, 151, 153, 161, 171, 172, 179, 190, 205, 206, 218, 221, 228, 246, 250, 254, 259, 283, 291, 307, 316, 317, 331, 332, 354, 369, 381, 384, 404, 413, 413, 447, 456, 470, 477, 516, 527, 544, 566, 595, 650, 678, 758, 857], "q = (0, 0, 1/2)": [-88, -88, 45, 45, 51, 51, 60, 60, 68, 68, 83, 83, 94, 94, 96, 96, 107, 107, 122, 122, 139, 139, 151, 151, 164, 164, 174, 174, 199, 199, 210, 210, 231, 231, 243, 243, 259, 259, 272, 272, 285, 285, 309, 309, 338, 338, 349, 349, 366, 366, 396, 396, 428, 428, 462, 462, 512, 512, 545, 545, 612, 612, 634, 634, 817, 817], "q = (1/2, 1/2, 1/2)": [-70, -70, -31, -31, 55, 55, 59, 59, 70, 70, 80, 80, 94, 94, 102, 102, 111, 111, 121, 121, 134, 134, 155, 155, 157, 157, 178, 178, 186, 186, 201, 201, 221, 221, 245, 245, 268, 268, 272, 272, 284, 284, 316, 316, 334, 334, 355, 355, 378, 378, 406, 406, 416, 416, 465, 465, 511, 511, 550, 550, 603, 603, 635, 635, 815, 815], "q = (1, 0, 1/2) ≡ (0, 1, 1/2)": [-65, -65, 51, 51, 58, 58, 70, 70, 75, 75, 81, 81, 92, 92, 101, 101, 112, 112, 122, 122, 133, 133, 145, 145, 156, 156, 179, 179, 190, 190, 198, 198, 207, 207, 237, 237, 245, 245, 273, 273, 295, 295, 309, 309, 313, 313, 348, 348, 368, 368, 411, 411, 429, 429, 465, 465, 510, 510, 557, 557, 604, 604, 630, 630, 818, 818]}, "dispersion_cm-1": {"(ζ, 0, 0)": {"ζ = 0": [-150, -82, -56, 0, 0, 0, 55, 56, 62, 66, 66, 72, 76, 80, 95, 96, 100, 117, 122, 124, 129, 135, 142, 147, 149, 153, 164, 184, 185, 186, 198, 207, 214, 217, 229, 236, 237, 258, 271, 272, 302, 308, 320, 331, 331, 336, 340, 362, 380, 389, 392, 393, 418, 460, 465, 472, 491, 509, 527, 541, 573, 595, 659, 659, 750, 861], "ζ = 1/2*": [-146, -63, -38, 32, 48, 52, 59, 62, 65, 68, 77, 84, 88, 98, 98, 101, 105, 108, 120, 122, 130, 137, 145, 151, 160, 161, 165, 181, 186, 198, 199, 212, 215, 223, 225, 232, 245, 259, 276, 285, 292, 302, 306, 322, 326, 334, 349, 351, 384, 388, 398, 408, 417, 454, 455, 467, 485, 511, 529, 542, 572, 597, 650, 666, 759, 858], "ζ = 1": [-157, -82, -67, 38, 48, 61, 62, 63, 70, 71, 73, 75, 81, 86, 90, 92, 103, 107, 127, 132, 133, 138, 139, 142, 142, 162, 165, 172, 186, 202, 211, 220, 229, 235, 239, 247, 254, 258, 274, 281, 289, 297, 304, 305, 312, 317, 323, 343, 352, 396, 410, 417, 422, 451, 469, 472, 484, 506, 528, 545, 573, 603, 649, 676, 770, 855]}, "(0, ζ, 0)": {"ζ = 0": [-150, -82, -39, 0, 0, 0, 55, 58, 61, 66, 66, 72, 74, 80, 95, 96, 100, 117, 117, 129, 132, 142, 146, 149, 152, 164, 181, 184, 185, 186, 199, 206, 207, 216, 217, 237, 258, 270, 272, 275, 276, 302, 321, 329, 331, 334, 340, 362, 380, 390, 392, 418, 419, 441, 460, 465, 472, 521, 527, 541, 559, 596, 659, 697, 750, 858], "ζ = 1/2*": [-148, -74, 30, 39, 41, 55, 59, 67, 68, 69, 72, 76, 77, 85, 91, 96, 100, 106, 116, 128, 138, 139, 141, 143, 163, 167, 177, 177, 189, 197, 200, 209, 215, 215, 231, 235, 251, 254, 275, 278, 284, 297, 308, 318, 323, 333, 337, 353, 365, 385, 404, 417, 419, 447, 466, 470, 478, 513, 528, 543, 566, 600, 653, 686, 761, 857], "ζ = 1": [-157, -82, -67, 38, 48, 61, 62, 63, 70, 71, 73, 75, 81, 86, 90, 92, 103, 107, 127, 132, 133, 138, 139, 142, 142, 162, 165, 172, 186, 202, 211, 220, 229, 235, 239, 247, 254, 258, 274, 281, 289, 297, 304, 305, 312, 317, 323, 343, 352, 396, 410, 417, 422, 451, 469, 472, 484, 506, 528, 545, 573, 603, 649, 676, 770, 855]}, "(0, 0, ζ)": {"ζ = 0": [-143, -70, -56, 0, 0, 0, 55, 56, 58, 66, 67, 73, 74, 80, 96, 96, 101, 117, 117, 122, 129, 135, 146, 149, 152, 153, 181, 184, 185, 185, 199, 207, 214, 216, 232, 236, 258, 270, 272, 276, 302, 308, 318, 321, 331, 336, 340, 362, 376, 391, 392, 393, 419, 432, 460, 472, 507, 509, 527, 559, 595, 596, 629, 681, 750, 858], "ζ = 1/4*": [-118, -64, 26, 27, 30, 51, 56, 58, 64, 66, 77, 77, 78, 84, 92, 103, 110, 115, 118, 125, 134, 136, 139, 151, 156, 157, 177, 183, 189, 200, 201, 207, 209, 230, 234, 236, 260, 264, 275, 277, 289, 302, 311, 316, 326, 337, 354, 355, 373, 374, 393, 396, 422, 432, 461, 468, 510, 510, 533, 555, 601, 607, 624, 664, 773, 848], "ζ = 1/2": [-88, -88, 45, 45, 51, 51, 60, 60, 68, 68, 83, 83, 94, 94, 96, 96, 107, 107, 122, 122, 139, 139, 151, 151, 164, 164, 174, 174, 199, 199, 210, 210, 231, 231, 243, 243, 259, 259, 272, 272, 285, 285, 309, 309, 338, 338, 349, 349, 366, 366, 396, 396, 428, 428, 462, 462, 512, 512, 545, 545, 612, 612, 634, 634, 817, 817]}}, "density_of_states": {"bin_width_cm-1": 50, "percent_of_modes": [3, 16, 13, 10, 10, 8, 8, 5, 6, 4, 4, 3, 3, 1, 0, 1, 1, 1], "percent_imaginary": 3.9}, "mean_frequency_cm-1": null, "zero_point_energy_meV_per_atom": null, "vibrational_entropy_J_per_K_mol_atoms": null, "isochoric_heat_capacity_J_per_K_mol_atoms": null}, "structure": {"cell": {"a": 7.876, "b": 10.931, "c": 7.608}, "sites": [["Bi", "4a", 0.0475, 0, 0], ["Bi", "8c", 0.2388, 0.2553, 0.7573], ["Ta", "4a", 0.5052, 0, 0], ["O", "4b", 0, 0.1354, 0.25], ["O", "4b", 0, 0.5527, 0.25], ["O", "4b", 0, 0.863, 0.25], ["O", "8c", 0.161, 0.3701, 0.0518], ["O", "8c", 0.2027, 0.3855, 0.4612]], "relaxed_in": "r²SCAN", "starting_structure": "a calculated one from the Alexandria database"}, "ground_state": {"method": "r²SCAN", "program": "our DFT code", "energy_above_hull_meV_per_atom": 20, "magnetic_order": "none"}, "notes_on_the_results": {"notes": ["For the interpolation, each force constant, apart from the dipoles' part, which is summed by Ewald's method, is shared among its pair's periodic images, with weights that fall as the seventh power of their distance, and the shares are then adjusted to meet Born and Huang's conditions of rotational invariance and zero stress. That leaves the modes at the superlattice's own wavevectors as they were calculated.", "There are imaginary modes at 6 of the 6 wavevectors that were calculated. The lowest calculated mode is 157i cm⁻¹ at the zone-boundary point q = (1, 0, 0) ≡ (0, 1, 0). It has 81% of its kinetic energy on O and 19% on Bi, and moves the atoms mostly along c. O moves furthest. So the crystal would distort at 0 K, unless zero-point motion prevents it. Heat can make such a structure stable, which harmonic phonons can't show.", "The sums over the modes don't count as values, since they need every mode to be real. With every imaginary mode, which is 3.9% of all, taken as a real one of the same size, the sums over the zone give a mean frequency of 269 cm⁻¹, a zero-point energy of 50.0 meV per atom, and at 298 K an entropy of 27.8 and a heat capacity of 21.0 J/(K·mol of atoms). The lowest gap in the spectrum runs from 521 to 527 cm⁻¹.", "The dispersion's lines are in the reciprocal axes of the conventional cell, and run from Γ up to the wave that doubles the primitive cell. A point with * is interpolated, which is least sure for the lowest branches, and can make a real mode imaginary, or an imaginary one real. At ζ = 0 the longitudinal modes have their shift for that direction.", "The remaining notes are on the crystal's structure and ground state.", "The crystal lies 20 meV per atom above another structure of this formula, one built by analogy with a form of Gd₃TaO₇, in space group P-1.", "Without spin–orbit coupling, a wide gap in r²SCAN of an oxide of Bi is typically within about 10% of the measured edge of absorption."]}, "run_times": {"this_property": ["Our DFT code, r²SCAN single point (22 atoms, 4×4×4 k-mesh): 50 s on 4 vCPUs (AMD EPYC).", "Our DFT code, r²SCAN single point, 157 runs: from 14 s (22 atoms, 4×4×4 k-mesh) to 98 s (44 atoms, 32 k-points) on 16 vCPUs (AMD EPYC), summing to 2.0 h.", "Our DFT code, r²SCAN DFPT permittivity and Born charges with their ground state (22 atoms, 48 k-points, further k-points of its own for the field's response): 31 s on 16 vCPUs (AMD EPYC).", "phonopy, phonon spectrum and thermal properties from given force constants (22 atoms): 8 s on 4 vCPUs (Intel Xeon).", "phonopy, phonon spectrum and thermal properties from given force constants (22 atoms): 40 s on 1 vCPU (Intel Xeon).", "phonopy, phonon density of states from given force constants (22 atoms): 9 s on 1 vCPU (Intel Xeon).", "phonopy, phonon dispersion from given force constants (22 atoms): 1 s on 1 vCPU (Intel Xeon).", "Together these used 32 vCPU-hours."]}}